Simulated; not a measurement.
{"formula": "NbPt5Zn4", "space_group": "P4/mmm", "property": "optical response and colour of a metal", "method": {"name": "r²SCAN", "program": "dft", "known_error": "In our tests on 21 metals, its reflectance near 633 nm missed the measured one by 4 percentage points in the median, but by 19 to 28 in copper, TiN and AuAl₂, and in an earlier test by 38 in VN."}, "notes": ["The spectrum is that of independent particles, without local fields or spin–orbit coupling. The free electrons' damping isn't calculated, but taken as 0.1 eV. The transitions between bands are smeared by 0.1 eV, and their lifetimes, which would smooth peaks and dips, are left out.", "A reflectance is a flat surface's at normal incidence, and the colour is that of its mirror reflection in daylight. They and ε are means over polarisations. The film is free-standing and has that mean ε, and the sunlight is AM1.5G. The sphere is far smaller than the wavelength, and a value for a range is a mean over photon energy.", "The lowest plasmon is taken as the first energy at which ε₁ rises through zero with an ε₂ under 2, or under 5 if that zero is sharp. The strongest peak of energy loss can lie far higher. Over 8 eV ε₁ often grazes zero, so the plasmon can be many eV wide, and another zero could have counted. Its energy hasn't been tested against measurement."], "values": {"unscreened_plasma_energy_of_free_electrons_eV": 5.9, "least_unscreened_plasma_energy_over_polarisations_eV": 5.75, "polarisation_of_plasmon_and_onset": "none, as they are those of the mean ε", "lowest_plasmon_eV": 18.72, "interband_onset_eV": null, "reflectance_percent": {"450 nm": 54, "550 nm": 60, "633 nm": 65, "650 nm": 65}, "permittivity_at_633_nm": {"ε1": -8.0, "ε2": 19}, "interband_ε2": {"0.5 eV": 51, "0.75 eV": 43, "1 eV": 41, "1.25 eV": 33, "1.5 eV": 23, "2 eV": 18, "3 eV": 11, "5 eV": 8.1}, "plasmonic_quality_−ε1/ε2_at_633_nm": 0.42, "colour_CIELAB": {"L*": 82, "a*": 0, "b*": 7, "C*": 7}, "sunlight_absorbed_by_an_opaque_piece_percent": 35, "daylight_through_a_10_nm_film_percent": 25, "width_of_hyperbolic_range_eV": 0.0, "absorption_of_a_small_sphere_in_water_um2_per_um3": {"400 to 700 nm": 18, "700 to 1350 nm": 4.2}, "mean_interband_ε2_from_800_to_2500_nm": 38}, "structure": {"cell": {"a": 2.852, "c": 17.905}, "sites": [["Nb", "1a", 0, 0, 0], ["Pt", "1d", 0.5, 0.5, 0.5], ["Pt", "2h", 0.5, 0.5, 0.1096], ["Pt", "2h", 0.5, 0.5, 0.3056], ["Zn", "2g", 0, 0, 0.2096], ["Zn", "2g", 0, 0, 0.4029]], "relaxed_in": "r²SCAN", "starting_structure": "a calculated one from the Alexandria database"}, "ground_state": {"method": "r²SCAN", "program": "dft", "energy_above_hull_meV_per_atom": 9, "magnetic_order": "none"}, "notes_on_the_results": {"notes": ["The free electrons' plasma energy is 5.90 eV (5.8 across c and 6.2 along c). The mean ε₁ first rises through zero at 4.28 eV, but with an ε₂ of 8.9 that is too damped to count as a plasmon. The lowest zero that is sharp, or has little loss, is the plasmon at 18.72 eV.", "The mean ε₂ of the transitions between bands is already over 1 at 0.3 eV, the lowest energy that is looked at, so no onset is given. A clear window, in which it stays under 1 just above the plasmon, is looked for only where the plasmon lies under 5 eV.", "At 633 nm, by axis, ε is −2.3 + 22i across c and −19 + 13i along c. Depending on the polarisation, it reflects 57% across c and 79% along c, a contrast of 22 points.", "The absorption of a small sphere of it in water has no strong, clear peak between 0.5 and 5 eV, but rises to 57 μm² per μm³ by 5 eV. The sphere's plasmon needs ε₁ near −3.5 and a small ε₂.", "From 4.11 eV to 5.11 eV, ε₁ is negative for one polarisation and positive for another, and that is the widest of several such stretches. But to count as hyperbolic it has to be larger in size than ε₂ in both, and no such range is 0.05 eV wide. Within that stretch it comes nearest at 4.60 eV, where ε is −0.68 + 9.3i across c and 0.65 + 8.7i along c."]}, "run_times": {"this_property": ["r²SCAN single point with independent-particle optics (10 atoms, 484 k-points, 242-point k-mesh for the optics, 153 bands, k·p interpolation between the k-points): 2.7 min on 4 vCPUs (AMD EPYC)."]}}